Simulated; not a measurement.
{"formula": "Li4WO5", "space_group": "P-1", "property": "point defect", "of": {"defect": "interstitial Li"}, "method": {"name": "r²SCAN supercell at one k-point, searched from several starting structures in PBEsol, corrected for its size, and set against HSE06's band edges", "program": "VASP 6.6.1, with our DFT code for the band edges and the permittivity, and pydefect 0.10.1 for the correction"}, "notes": ["Charges from +1 to −1 were calculated, in a supercell of 100 atoms whose images lie 10.1 Å apart. There, at one mean-value k-point, away from Γ, VASP relaxed six defect structures with PBEsol, and then, with r²SCAN, the best at each charge that the defect held. A relaxation stops, often at its first step in the second functional, once it is predicted to gain under 4 meV more in the first or 8 meV in the second, and that gain is counted. One that runs out of steps may have up to 50 meV left. The size correction (after Kumagai and Oba) uses a static permittivity of 15 to 23 by axis.", "Only its likeliest places were calculated, so a lower one may have been missed. Only the nearest neighbours are listed, so longer bonds may be left out. In such a compound of W, HSE06's gap may be too wide as well as too narrow, and the levels' depths err with it. The edges' error also passes into the formation energies of charged states, and of those with a shallow or localised carrier.", "The remaining notes are on the crystal's structure and ground state.", "In a wide-gap oxide of Ti, V, Nb, Ta, Mo or W, the gap in r²SCAN is typically 0 to 15% below the measured edge of absorption, by our tests."], "caution": "Some of these results are doubtful; see the notes after them.", "structure": {"cell": {"a": 5.059, "b": 5.094, "c": 7.703, "alpha": 108.5, "beta": 101.8, "gamma": 101.29}, "sites": [["Li", "1a", 0, 0, 0], ["Li", "1f", 0.5, 0, 0.5], ["Li", "2i", 0.0703, 0.1929, 0.6977], ["Li", "2i", 0.1945, 0.3846, 0.3893], ["Li", "2i", 0.2788, 0.5965, 0.0982], ["W", "2i", 0.3917, 0.7795, 0.7821], ["O", "2i", 0.0737, 0.6094, 0.8451], ["O", "2i", 0.1663, 0.8118, 0.5722], ["O", "2i", 0.2779, 0.0107, 0.249], ["O", "2i", 0.3684, 0.1752, 0.9583], ["O", "2i", 0.4494, 0.4313, 0.664]], "relaxed_in": "r²SCAN", "starting_structure": "a calculated one from the Open Quantum Materials Database"}, "values": {"host_band_gap_eV": 5.06, "stable_charges": [1, 0], "further_charges_may_be_stable": true, "transition_levels": [{"charges": "+1/0", "above_valence_band_eV": 3.88, "below_conduction_band_eV": 1.18, "kind": "electron localised at the defect"}], "formation_energy_with_fermi_level_at_valence_band_top_eV": {"+1": -3.03, "0": 0.85}, "formation_energy_with_fermi_level_in_mid_gap_eV": -0.5, "growth_for_these_energies": {"favours_the_defect": "most", "chemical_potentials_from_elements_at_0_K_eV": {"Li": -1.03}, "in_equilibrium_with": ["elemental W", "solid Li₆WO₆ from OQMD"]}, "opposite_growth": {"chemical_potentials_from_elements_at_0_K_eV": {"Li": -2.94}, "in_equilibrium_with": ["O₂ gas at 1000 K and 1 bar", "solid Li₂WO₄ from the Materials Project"], "adds_to_formation_energy_eV": 1.91}, "unpaired_electrons": {"+1": 0, "0": 1}, "capture_of_a_carrier": {"charge_before": 0, "captures": "hole", "zero_phonon_line_eV": 3.88, "relaxation_energy_eV": 1.31, "mean_phonon_energy_meV": 66, "huang_rhys_factor": 19.6, "classical_barrier_to_nonradiative_capture_eV": 1.27, "emission_peak_if_radiative_eV": 2.58, "emission_width_at_300_K_eV": 0.75}}, "ground_state": {"method": "r²SCAN", "program": "our DFT code", "energy_above_hull_meV_per_atom": 0, "magnetic_order": "none"}, "notes_on_the_results": {"notes": ["Aligned by the mean electrostatic potential, HSE06's valence-band top lies 0.77 eV below r²SCAN's, and its conduction-band bottom 0.41 eV above r²SCAN's, whose gap is 3.87 eV with the supercell's settings. These values leave out spin–orbit coupling, which narrows the ground state's gap by 0.07 eV. Unless it is said below, a deep level stays put while those edges move, so its depth changes by that edge's shift.", "At the level (+1/0) the electron is localised on a pair of W that were 3.18 Å apart. Its energy is taken from the orbital that it fills, in the distorted cell with that orbital empty, since r²SCAN would spread it out, and moves with the conduction-band bottom from r²SCAN to HSE06. It isn't known whether the defect can turn negative, since no starting structure put a second electron into the first one's distortion.", "At a charge of +1, it has 4 O at 1.82 to 1.87 Å and 3 Li at 2.17 to 2.21 Å. At a charge of 0 the defect has the localised electron. It is shared by two W, which close from 3.18 to 2.95 Å and hold 39% and 27% of its orbital.", "From its element at 0 K, whatever else that would form, it costs 1.03 eV less.", "At a charge of 0 the defect can capture a hole from the valence-band top, which frees 3.88 eV. The atoms then move, by 2.6 amu^½ Å in mass-weighted distance, and give 1.31 eV to phonons, so the emission peaks at 2.58 eV. Of that relaxation, 0.41 eV is the correction for the cell's size, mostly for the ions' polarisation beyond it. The motion and its forces are only those within the cell. By the forces that set off that motion, the phonons' mean energy is 66 meV, and so the Huang–Rhys factor is 20. That makes the band 0.69 eV wide at half its height in the cold, and 0.75 eV at 300 K. The two states' parabolas cross 1.3 eV up, which is the classical barrier to capture without light. Any error in HSE06's gap passes into these energies. Stiff modes rule the phonons' mean energy, so the Huang–Rhys factor is a lower bound. The hole is taken from its band's edge, though by this method it first traps itself in this crystal, by 0.96 eV, which would lower the zero-phonon line by as much. In our tests in GaN, this method's emission peaks were 0.15 to 0.9 eV too low.", "By this method an electron also traps itself in the perfect crystal, by 0.86 eV, so no more than the rest of its depth binds it to the defect.", "O₂ is taken as no richer than at 1000 K and 1 bar, and all else is at 0 K. With the Fermi level less than 3.03 eV above the valence-band top its energy is below zero, so it would form until it had pushed the Fermi level back.", "The remaining notes are on the crystal's structure and ground state.", "Learned potentials relaxed some other structures of this formula and put them higher, and DFT didn't calculate them, so one may still be lower."], "on_the_method": {"known_error": "This sort of defect wasn't checked systematically, but donors' levels deeper than 0.1 eV were 0.4 eV from measured ones on average, and anion vacancies' 0.6 eV; formation energies were 0.5 eV off for Schottky and Frenkel pairs, nearly all in halides, and a like calculation of neutral oxygen vacancies was 0.8 eV off."}}, "run_times": {"this_property": ["Our DFT code, r²SCAN single point (20 atoms, 72 k-points): 14 s on 4 vCPUs (AMD EPYC).", "Our DFT code, HSE06 single point with band energies (20 atoms, 40 k-points, bands at 7 k-points): 95 s on 16 vCPUs (AMD EPYC).", "Our DFT code, r²SCAN single point with band energies (20 atoms, 120 k-points, bands at 4 k-points): 5 s on 16 vCPUs (AMD EPYC).", "Our DFT code, r²SCAN DFPT Γ-point phonons, permittivity and Born charges with their ground state (20 atoms, 72 k-points, further k-points of its own for the field's response): 46 s on 16 vCPUs (AMD EPYC).", "pydefect, finite-size charge corrections, 14 runs: 2 to 3 s each on 4 vCPUs (AMD EPYC), summing to 33 s.", "Its runs, timed or not, include those on the perfect crystal, and any on an element, but not those behind its hull of competing phases."]}}